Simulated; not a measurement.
{"formula": "KHCO3", "space_group": "P2_1/c", "property": "Seebeck coefficient against doping and temperature", "of": {"carriers": "electrons"}, "method": {"name": "Boltzmann equation at a constant relaxation time, on HSE06's bands with spin–orbit coupling, as our own script fitted them to its levels and r²SCAN's", "program": "The DFT code and BoltzTraP2 26.3.1", "known_error": "In our only tests with gaps over 1 eV in r²SCAN, on three oxides and TiCoSb, whose gaps reach 2.2 eV, it fell short of all 14 measured coefficients, typically by a third. Our checks add no k-points between the lines that a note describes, so a value can occasionally be off by several times what they show, above all where many bands cross near an edge, as in a supercell."}, "notes": ["Each mass is that of one parabolic band with as many electrons and the same conductivity or Seebeck coefficient.", "The values without an axis are for grains of all orientations side by side. In so low a symmetry the axes are the conductivity's principal ones, which are found anew at each doping and temperature.", "While one sign of carrier conducts, the coefficient depends on how the relaxation time changes with energy, and not on its length. The second set of values has scattering in proportion to the density of states, which in doped crystals missed measurements by more, nearly always falling short, and sometimes had the wrong sign.", "The highest power factor is sought among the dopings of 10¹⁷ to 10²¹ per cm³ that give the coefficient the carriers' own sign, and leave the Fermi level within 0.5 eV of the gap.", "Doping only moves the Fermi level in the static crystal's bands, which is crude at 10²¹ per cm³. Phonon drag and polarons are left out, and whether the crystal can be so doped or so heated isn't calculated.", "The remaining notes are on the crystal's structure and ground state.", "The gap in r²SCAN+rVV10 is typically 20 to 30% too narrow, by our tests."], "values": {"net_doping_per_cm3": [1e+18, 1e+19, 1e+20, 1e+21], "seebeck_coefficient_microvolt_per_K": {"300 K": [-472, -278, -110, -19], "600 K": [-564, -367, -181, -52], "900 K": [-622, -424, -233, -89]}, "seebeck_coefficient_with_scattering_by_density_of_states_microvolt_per_K": {"300 K": [-425, -232, -72, 44], "600 K": [-510, -314, -130, 30], "900 K": [-560, -362, -170, 3]}, "seebeck_coefficient_by_axis_microvolt_per_K": {"best conducting": {"300 K": [-472, -277, -113, -22], "600 K": [-570, -373, -188, -51], "900 K": [-627, -429, -238, -82]}, "second": {"300 K": [-474, -279, -109, null], "600 K": [-556, -359, -169, null], "900 K": [-602, -404, -210, null]}, "third": {"300 K": [-471, -276, -108, null], "600 K": [-570, -374, -191, null], "900 K": [-649, -452, -264, null]}}, "conductivity_over_relaxation_time_1e18_per_ohm_m_s": {"300 K": [0.034, 0.34, 3.3, 20], "600 K": [0.032, 0.32, 3.0, 18], "900 K": [0.027, 0.27, 2.6, 16]}, "conductivity_over_relaxation_time_by_axis_1e18_per_ohm_m_s": {"best conducting": {"300 K": [0.043, 0.42, 4.1, 30], "600 K": [0.04, 0.4, 3.9, 26], "900 K": [0.035, 0.35, 3.4, 22]}, "second": {"300 K": [0.042, 0.42, 4.0, 17], "600 K": [0.038, 0.38, 3.6, 16], "900 K": [0.031, 0.3, 2.8, 15]}, "third": {"300 K": [0.018, 0.18, 1.7, null], "600 K": [0.017, 0.17, 1.6, 12], "900 K": [0.015, 0.15, 1.5, 11]}}, "fermi_level_above_the_conduction_band_bottom_eV": {"300 K": [-0.08, -0.01, 0.08, 0.33], "600 K": [-0.21, -0.09, 0.05, 0.31], "900 K": [-0.38, -0.2, 0.0, 0.27]}, "conductivity_mass_in_electron_masses": {"300 K": [0.82, 0.82, 0.86, 1.4], "600 K": [0.89, 0.89, 0.93, 1.6], "900 K": [1.0, 1.0, 1.1, 1.7]}, "seebeck_mass_in_electron_masses": {"300 K": [0.85, 0.85, 0.87, 0.63], "600 K": [0.87, 0.87, 0.87, 0.87], "900 K": [0.9, 0.9, 0.91, 1.0]}, "highest_power_factor_over_relaxation_time_1e10_W_per_m_K2_s": {"300 K": 4.0, "600 K": 10, "900 K": 16}, "doping_at_that_power_factor_per_cm3": {"300 K": 7e+19, "600 K": 2e+20, "900 K": 3e+20}, "seebeck_coefficient_at_that_power_factor_microvolt_per_K": {"300 K": -128, "600 K": -150, "900 K": -161}, "gap_of_these_bands_eV": 7.2}, "structure": {"cell": {"a": 3.62, "b": 5.572, "c": 14.984, "beta": 105.48}, "sites": [["K", "4e", 0.0364, 0.0363, 0.166], ["H", "4e", 0.4818, 0.6948, 0.014], ["C", "4e", 0.3761, 0.5266, 0.1182], ["O", "4e", 0.2816, 0.5473, 0.1923], ["O", "4e", 0.4213, 0.7328, 0.0748], ["O", "4e", 0.4321, 0.1703, 0.5816]], "relaxed_in": "r²SCAN+rVV10", "starting_structure": "a measured one, of the deuterated compound, from the Crystallography Open Database"}, "ground_state": {"method": "r²SCAN+rVV10", "program": "dft", "energy_above_hull_meV_per_atom": 0, "magnetic_order": "none"}, "notes_on_the_results": {"notes": ["The bands are r²SCAN's, corrected by a fit to HSE06's own levels at 38 k-points. Near the edges the fit misses a point that is left out of it by about 6 meV, on average.", "The bands have a gap of 7.20 eV, against a gap of 5.97 eV in r²SCAN with spin–orbit coupling.", "The sums count the calculated bands' states within 1.2 eV of the band edges, with BoltzTraP2's limit on the Fermi function's argument (fd._FD_XMAX) set to 60. For the second set, our script finds the mean squared velocity at each energy in bins of 0.005 meV, on up to eight randomly shifted k-meshes.", "BoltzTraP2 interpolated the bands from 666 k-points that symmetry leaves distinct, and misses further points near the edges by about 1 meV. The crystal's lattice planes lie up to 14.4 Å apart, so each k-point near a band edge was put on a line of 16 across the zone, at right angles to those planes. As a check, the sums were repeated with lines of half as many, and with a Fourier series that is smoother from one line to the next, each time with other random shifts. That changes the given tables of Seebeck coefficients and conductivities by 5% or less, with a coefficient's size taken as at least 86 μV/K and at most 500. Any that it changes by over 5%, or doesn't give, is null, as is an axis's coefficient wherever its conductivity is. So is any mass or power factor that rests on one, or itself changes by over 10%, or whose best doping isn't settled.", "The remaining notes are on the crystal's structure and ground state.", "Its volume ends 5% smaller than in the measured structure from which it began. The calculation leaves out thermal and zero-point expansion."]}, "run_times": {"this_property": ["r²SCAN single point (24 atoms, 30 k-points): 8 s on 4 vCPUs (AMD EPYC).", "r²SCAN single point (24 atoms, 140 k-points): 10 s on 16 vCPUs (AMD EPYC).", "r²SCAN single point with band energies (24 atoms, 30 k-points, bands at 70 k-points): 9 s on 16 vCPUs (AMD EPYC).", "r²SCAN single point with band energies (24 atoms, 30 k-points, bands at 5 k-points): 8 s on 4 vCPUs (AMD EPYC).", "r²SCAN+SOC single point with band energies, 5 runs (24 atoms, 30 k-points): from 12 s (bands at 8 k-points) to 44 s (bands at 73 k-points) on 16 vCPUs (AMD EPYC), summing to 2.0 min.", "Gaussian-process model of a hybrid's correction to the bands, 3 runs: 1 s each on 4 vCPUs, summing to 3 s.", "HSE06+SOC single point with band energies, 2 runs (24 atoms, 18 k-points, light settings): 90 s (bands at 12 k-points) and 2.2 min (bands at 18 k-points) on 16 vCPUs (AMD EPYC).", "r²SCAN+SOC single point with band energies, 5 runs (24 atoms, 30 k-points): from 42 s to 98 s (both of those: bands at 109 k-points) on 16 vCPUs (Intel Xeon), summing to 4.8 min.", "BoltzTraP2, band interpolation and Boltzmann transport, 3 runs (24 atoms, 16 bands): from 46 s (338 irreducible k-points) to 76 s (666 irreducible k-points) on 4 vCPUs (AMD EPYC), summing to 3.1 min.", "Together these used 3.1 vCPU-hours."]}}